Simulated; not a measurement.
{"formula": "Co2NiP", "space_group": "I-4", "property": "electric field gradients and quadrupole couplings", "method": {"name": "r²SCAN", "program": "our DFT code", "known_error": "In our tests on 74 crystals, none a known magnet or with a U, 83 quadrupole couplings lay typically 10% from the measured ones, but small ones can be far off, and in four salts with nearly degenerate d orbitals Fe's Mössbauer splittings were mostly 1.6 to 3 times too large."}, "notes": ["The gradients are for atoms at rest. Vzz is the tensor's principal value of largest size. A coupling is the size of eQVzz/h, for the isotope's tabulated quadrupole moment Q (Stone, IAEA, INDC(NDS)-0833, 2021). A site's number counts its element's sites in the structure's order.", "The gradient at Ni is less sure than the known error says. In our repeats of gradients over 0.3 × 10²¹ V/m² that passed our other checks, our DFT code's and VASP's sizes differed by over a quarter at 17 of 48 sites of Ni and 12 of 44 of Ir, against 4% of all others.", "The gradients are those of the magnetic state, whose order, uneven filling of the orbitals or slight distortion can give a site a gradient or an asymmetry that the structure's symmetry forbids. Where it makes a site's atoms differ, the largest is given. An NQR line leaves out the hyperfine field of that order, which would split it.", "The remaining notes are on the crystal's structure and ground state.", "r²SCAN puts the magnetic metals Cr, Fe and Co too low in energy beside many of their compounds, so one that has been made can seem unstable, most of all where that element is among its competing phases.", "r²SCAN can give a metal moments that are too large, or that the real one lacks, and can choose the wrong order."], "caution": "Some of these results are doubtful; see the notes after them.", "structure": {"cell": {"a": 8.938, "c": 4.273}, "sites": [["Co", "8g", 0.0338, 0.1326, 0.226], ["Co", "8g", 0.0754, 0.6029, 0.0058], ["Ni", "8g", 0.1668, 0.7195, 0.4976], ["P", "8g", 0.0508, 0.2069, 0.736]], "relaxed_in": "r²SCAN", "starting_structure": "a guess, made by putting other elements into another crystal's structure, and relaxing or resizing it with learned potentials"}, "values": {"sites": {"Co1": {"Vzz_1e21_V_per_m2": 2.69, "asymmetry": 0.33, "Vzz_axis": "at 21° to its shortest bond (to P)", "isotope": "59Co", "quadrupole_coupling_size_MHz": 27.4, "highest_NQR_line_MHz": 5.8}, "Co2": {"Vzz_1e21_V_per_m2": 3.95, "asymmetry": 0.68, "Vzz_axis": "towards a neighbouring Co", "isotope": "59Co", "quadrupole_coupling_size_MHz": 40.2, "highest_NQR_line_MHz": 8.19}, "Ni": {"Vzz_1e21_V_per_m2": 2.59, "asymmetry": 0.82, "isotope": "61Ni", "quadrupole_coupling_size_MHz": 10.2, "highest_NQR_line_MHz": 5.62}, "P": {"Vzz_1e21_V_per_m2": 1.73, "asymmetry": 0.33}}}, "ground_state": {"method": "r²SCAN", "program": "our DFT code", "energy_above_hull_meV_per_atom": 76, "magnetic_order": "ferrimagnetic", "kind_of_order_is_decided_in_this_method": false}, "notes_on_the_results": {"notes": ["By Löwdin's projections, Co1's d orbitals hold 8.01 electrons, and dxy + dx²−y² − (dxz + dyz)/2 − dz² is +0.09, with z along the axis of Vzz; Co2's d orbitals hold 7.78 electrons, and dxy + dx²−y² − (dxz + dyz)/2 − dz² is +0.11, with z along the axis of Vzz. These counts move charge from anions to cations, so they compare only between sites with like neighbours, and to about 0.03 electron. A positive imbalance makes Vzz more positive, but uneven p orbitals, which aren't counted, often outweigh it.", "At Ni and P, a coarser mesh of k-points may change the gradient by up to a quarter, or by 0.04 × 10²¹ V/m² where it is small.", "Where the asymmetry is near 1, Vzz's sign and axis say little.", "The remaining notes are on the crystal's structure and ground state.", "The magnetic order is undecided, since the lowest states are too close to rank with confidence."]}, "run_times": {"this_property": ["Our DFT code, r²SCAN single point with electric field gradients, 2 runs (16 atoms, spin-polarised): 94 s (648 k-points) and 3.4 min (1,029 k-points) on 16 vCPUs.", "Our DFT code, r²SCAN single point (16 atoms, 648 k-points, spin-polarised): 2.6 min on 16 vCPUs (Intel Xeon).", "Together these used 2.0 vCPU-hours."]}}